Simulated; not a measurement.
{"formula": "TaNb3Mo8", "space_group": "Immm", "property": "electric field gradients and quadrupole couplings", "method": {"name": "r²SCAN", "program": "dft", "known_error": "In our tests on 74 crystals, 83 quadrupole couplings of various elements lay typically 10% from the measured ones, and within 25% four times in five, though small ones can be far off."}, "notes": ["Spin–orbit coupling is left out, which can move the gradients at and beside Ta. In our tests it moved some heavy elements' by next to nothing, and Bi's in Bi₂Se₃ by over half."], "caution": "Some of these results are doubtful; see the notes after them.", "values": {"sites": null}, "structure": {"cell": {"a": 4.513, "b": 9.024, "c": 9.632}, "sites": [["Ta", "2a", 0, 0, 0], ["Nb", "2d", 0.5, 0, 0.5], ["Nb", "4h", 0, 0.2508, 0.5], ["Mo", "4i", 0, 0, 0.3293], ["Mo", "4j", 0.5, 0, 0.1707], ["Mo", "8l", 0, 0.25, 0.1705]], "relaxed_in": "r²SCAN", "starting_structure": "a calculated one from the Alexandria database"}, "ground_state": {"method": "r²SCAN", "program": "dft", "energy_above_hull_meV_per_atom": 0, "magnetic_order": "none"}, "notes_on_the_results": {"notes": ["The gradients are for atoms at rest. Vzz is the tensor's principal value of largest size, in 10²¹ V/m², and η its asymmetry. C_Q is the size of eQVzz/h, for ⁹³Nb, which has spin 9/2 and Q = −320 mb (Stone, IAEA, INDC(NDS)-0833, 2021). A site's number counts its element's sites in the structure's order. None is given as a value, since a gradient at Nb didn't settle.", "The gradient at Nb1 didn't settle, since its Vzz of about +0.38 changes by 0.26 on a coarser mesh of k-points.", "The gradient at Nb2 didn't settle, since its Vzz of about +0.58 changes by 0.30 on a coarser mesh of k-points.", "Vzz at other sites: Ta +1.01, Mo1 +0.22, Mo2 −0.42 (with η = 0.86, so of unsure sign), Mo3 −0.53. Vzz at Ta and Mo is unsure, since it changes much with the k-points.", "At another element's site that isn't called unsure, a coarser mesh of k-points may change the gradient by up to a quarter, or by 0.04 × 10²¹ V/m² where it is small."]}, "run_times": {"this_property": ["r²SCAN single point with electric field gradients, 2 runs (12 atoms): 12 s (540 k-points) and 17 s (1,029 k-points) on 16 vCPUs (AMD EPYC)."]}}